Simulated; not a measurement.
{"formula": "FrSnP", "space_group": "P6_3mc", "property": "Mössbauer parameters", "of": {"nucleus": "119Sn"}, "method": {"name": "r²SCAN+rVV10", "program": "dft", "known_error": "In our tests its isomer shifts missed 27 measured ones by 0.12 mm/s on average, and its splittings were typically a quarter off, and too large for tin(II)."}, "notes": ["The parameters are for atoms at rest. Velocities are for the γ ray of 23.87 keV. The splitting has the sign of eQVzz, for the excited level's tabulated quadrupole moment Q of −132 mb (Stone, IAEA, INDC(NDS)-0833, 2021).", "The isomer shift is against CaSnO₃ or SnO₂, from the density at the nucleus by a straight line that is fitted to the measured shifts of 27 sites. How well it ranks similar crystals hasn't been tested.", "Spin–orbit coupling is left out, which can move the gradients at and beside Sn. In our tests it moved some heavy elements' by next to nothing, and Bi's in Bi₂Se₃ by over half.", "The remaining notes are on the crystal's structure and ground state.", "Nearly all the compounds of Fr from which the hull is built are copies of like elements' compounds, so a missing competing phase is likelier than usual."], "caution": "The crystal's structure or ground state is in some doubt; see the notes after the results.", "structure": {"cell": {"a": 4.092, "c": 14.123}, "sites": [["Fr", "2b", "1/3", "2/3", 0], ["Sn", "2a", 0, 0, 0.2298], ["P", "2b", "1/3", "2/3", 0.3167]], "relaxed_in": "r²SCAN+rVV10", "starting_structure": "a guess, made by putting other elements into another crystal's structure, with its cell estimated from like compounds, by learned potentials and a fit to DFT's volumes"}, "values": {"sites": {"Sn": {"isomer_shift_mm_per_s": 2.38, "quadrupole_splitting_mm_per_s": 1.35, "Vzz_1e21_V_per_m2": -16.3, "asymmetry": 0, "Vzz_axis": "along c"}}}, "ground_state": {"method": "r²SCAN+rVV10", "program": "dft", "energy_above_hull_meV_per_atom": 29, "magnetic_order": "none"}, "notes_on_the_results": {"notes": ["By Löwdin's projections, Sn's valence shell holds 1.61 s and 2.43 p electrons, of which the p orbital along the axis of Vzz holds 1.06 electrons, and the two across it 0.68 each on average. These counts move charge from anions to cations, so they compare only between sites with like neighbours, and to about 0.03 electron. In our tests such counts followed large changes of a gradient, but not always those of about 10%. In a few test crystals an s electron was worth about +3.6 mm/s of shift, and a p electron −0.4.", "The remaining notes are on the crystal's structure and ground state.", "At its size, the gap in r²SCAN+rVV10 is typically 20 to 40% too narrow, by our tests, and can be under half the real one."]}, "run_times": {"this_property": ["r²SCAN+rVV10 single point with electric field gradients (6 atoms, 243 k-points): 26 s on 4 vCPUs (Intel Xeon).", "r²SCAN+rVV10 single point (6 atoms, 243 k-points): 29 s on 4 vCPUs (Intel Xeon).", "Together these used 3.7 vCPU-minutes."]}}